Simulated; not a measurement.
{"formula": "Mg3Ge2", "space_group": "P4_32_12", "property": "relaxed structure and formation energy", "method": {"name": "r²SCAN", "program": "dft", "known_error": "On alloys and other crystals with few anions or none in our tests, it missed measured formation enthalpies by 0.05 eV per atom and volumes by 1.5% on average. Its competing phases and elements may have used any of our builds. Put on one zero, their energies agreed within 0.13 meV per atom in nine of ten, but about one magnetic run in fifty ended in another state."}, "notes": ["The hull is built from a list of measured and predicted phases of these elements, in the same method. Most of those were relaxed by a learned potential and then loosely by DFT, which in a few left the potential's cell as it was.", "The states at the Fermi level are averaged over about 0.1 eV.", "A label such as Mg1 counts that element's sites, in the structure's order.", "The formation energy is relative to hcp Mg and diamond Ge.", "Our list of phases has no other structure of this formula, so none was compared."], "caution": "Some of these results are doubtful; see the notes after them.", "values": {"formation_energy_eV_per_atom": -0.132, "energy_above_hull_meV_per_atom": 184, "cohesive_energy_eV_per_atom": 2.71, "band_gap_eV": 0.0, "states_at_fermi_level_per_eV_per_atom": 0.25, "unenhanced_sommerfeld_coefficient_mJ_per_K2_per_mol_of_atoms": 0.6, "density_g_per_cm3": 3.69, "volume_Å3_per_atom": 19.63, "magnetic_order": "none", "dimensions_of_bonding": 3, "is_polar": false, "nearest_neighbours_Å": {"Ge–Ge": 2.6, "Mg–Ge": 2.74}, "neighbours": {"Mg1": "6 Ge (2 at 2.74, 2 at 2.88 and 2 at 3.32 Å) and 8 Mg at 3.10 to 3.40 Å", "Mg2": "6 Ge (5 at 2.79 to 2.98 and 1 at 3.35 Å) and 6 Mg at 3.10 to 3.40 Å", "Ge": "1 Ge at 2.60 Å and 9 Mg at 2.74 to 3.35 Å"}, "lowest_mixture_of_other_formulas": [{"formula": "Mg2Ge", "space_group": "Fm-3m", "share_of_atoms": 0.9, "formation_energy_eV_per_atom": -0.351, "structure_is_from": "the Materials Project"}, {"formula": "Ge", "share_of_atoms": 0.1}], "energy_above_that_mixture_meV_per_atom": 184}, "structure": {"cell": {"a": 5.34, "c": 13.764}, "sites": [["Mg", "4a", 0.1329, 0.1329, 0], ["Mg", "8b", 0.0988, 0.3737, 0.3847], ["Ge", "8b", 0.1061, 0.1804, 0.8023]], "relaxed_in": "r²SCAN", "before_relaxation": {"source": "a guess, made by putting other elements into a known structure and scaling its cell", "space_group": "P4_32_12", "cell": {"a": 5.335, "c": 14.367}, "sites": [["Mg", "4a", 0.1746, 0.1746, 0], ["Mg", "8b", 0.084, 0.3426, 0.386], ["Ge", "8b", 0.0856, 0.1706, 0.7975]]}}, "notes_on_the_results": {"notes": ["DFT reaches this structure both by itself and after a learned potential has taken the relaxation's first steps. No distortion of lower symmetry was looked for, except any that an order of spins or orbitals brings, so the crystal may be unstable against one.", "In a separate calculation of its elastic constants at 0 K, a strain lowered the structure's energy, so it came out mechanically unstable. These values are for it undistorted.", "No moments survive from a start with parallel spins.", "It has no gap, as the valence and conduction bands overlap, by at least 0.60 eV."]}, "run_times": {"relaxation_and_ground_state": ["The learned potential PET-MAD, first guess at the structure, which DFT may not use (20 atoms): 15 s on 4 vCPUs (AMD EPYC).", "r²SCAN single point, 3 runs (20 atoms): from 19 s (100 k-points, light settings) to 50 s (32 k-points, spin-polarised) on 4 vCPUs (AMD EPYC), summing to 1.9 min.", "r²SCAN single point, 2 runs (20 atoms): 19 s (100 k-points, spin-polarised, light settings) and 21 s (256 k-points) on 16 vCPUs (AMD EPYC).", "r²SCAN relaxation, 3 runs (20 atoms): from 12 s (36 k-points, 5 steps) to 26 s (100 k-points, 7 steps) on 16 vCPUs (AMD EPYC), summing to 62 s.", "r²SCAN single point with band energies, 4 runs (20 atoms, 128 k-points): from 20 s (bands at 35 k-points) to 57 s (bands at 207 k-points) on 16 vCPUs (AMD EPYC), summing to 2.0 min.", "Together these used 69 vCPU-minutes."]}}